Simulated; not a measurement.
{"formula": "HfS2", "space_group": "P-3m1", "property": "a dopant's or impurity's charge states, levels and formation energy", "of": {"defect": "interstitial Ar"}, "series": ["Guests between the atoms in HfS2 (P-3m1)", "Ar between the atoms in different crystals"], "results": {"r²SCAN+rVV10": {"method": {"name": "r²SCAN+rVV10 supercell at one k-point, searched from several starting structures in PBEsol, with more supplied afterwards, corrected for its size, and set against HSE06's band edges, with the energies of the states that are stable or nearly so from a larger supercell of 108 atoms at four k-points", "program": "VASP 6.6.1 for the supercells and the alignment of the band edges, and our DFT code for the host's permittivities, gap in HSE06 and competing phases, with our own scripts for the search, the relaxations and the size correction", "known_error": "As it's run here, against 10 measured levels of interstitials (all in Si or Ge), this method was 0.08 eV off on average, or 7% of the gap (18% at worst), where guessing mid-gap is 27% off. Any that it didn't find in the gap (2) count as at its edge. That passed our mark. The tests of the method as it's run here weren't blind: the calculation, and our rules for which values count, were refined after results on those cases had been seen, though nothing was fitted to them. Formation energies were checked only for 8 interstitial 3d metals in Si, and were 0.43 eV (16%) from measured ones on average, and mostly too low.", "formation_energies": "They are VASP's, all lowered by 0.01 eV, which is our DFT code's difference from it on single points at a charge of 0, each with its own elements. That is because VASP's PAW files here are lighter."}, "values": {"host_band_gap_in_HSE06_eV": 1.85, "stable_charges": [2, 0], "further_charges_may_be_stable": true, "transition_levels": [{"charges": "+2/0", "above_valence_band_eV": 0.4, "below_conduction_band_eV": 1.45}], "formation_energy_with_fermi_level_at_valence_band_top_eV": {"+2": 2.11, "0": 2.91}, "formation_energy_with_fermi_level_in_mid_gap_eV": 2.91, "growth_for_these_energies": {"favours_the_defect": "most", "chemical_potentials_from_elements_at_0_K_eV": {"Ar": 0.0}, "in_equilibrium_with": ["elemental Ar"]}}, "bader_charges": {"method": "Bader's partition of r²SCAN+rVV10's density in our DFT code, on VASP's structures and spins, in units of e. They are usually much smaller than formal charges.", "by_the_cell's_charge": {"+2": {"guest": -0.04, "nearest_neighbours": [{"element": "Hf", "count": 3, "mean_charge": 2.17, "in_the_perfect_crystal": 2.25}, {"element": "S", "count": 9, "mean_charge": -1.03, "in_the_perfect_crystal": -1.12}]}, "0": {"guest": -0.04, "nearest_neighbours": [{"element": "Hf", "count": 2, "mean_charge": 2.25, "in_the_perfect_crystal": 2.25}, {"element": "S", "count": 6, "mean_charge": -1.11, "in_the_perfect_crystal": -1.12}]}}}, "second_code": {"method": "Our DFT code repeated the stable states in r²SCAN+rVV10 as single points on VASP's structures and spins, with its own PAW files and its own energies of the elements. It then searched each for a lower electronic state, with the spin free and the atoms held. The structures, the band edges, any change in a larger supercell and any hydrogen-like estimate are taken from the first calculation, so those aren't checked.", "formation_energy_from_the_elements_in_mid_gap": {"VASP_eV": 2.92, "dft_eV": 2.91, "difference_as_percent": -0.2}, "search_by_charge": {"+2": "It found no state more than 0.05 eV lower.", "0": "It found no state more than 0.05 eV lower."}}}, "HSE06": {"method": {"name": "HSE06 supercell at one k-point, with the atoms relaxed from where r²SCAN+rVV10 left them after a search in PBEsol, and from the structures that were supplied afterwards, and corrected for its size, with r²SCAN+rVV10's changes of energy in a larger supercell of 108 atoms at four k-points", "program": "Our DFT code, after the semilocal runs in VASP 6.6.1, with our own scripts for the search, the relaxations and the size correction", "known_error": "As it's run here, against 9 measured levels of interstitials (all in Si or Ge), this method was 0.13 eV off on average, or 12% of the gap (28% at worst), where guessing mid-gap is 26% off. Any that it didn't find in the gap (2) count as at its edge. That missed our pass mark, since it lacked over a fifth of the levels. It gave no value for 1 more. The tests of the method as it's run here weren't blind: the calculation, and our rules for which values count, were refined after results on those cases had been seen, though nothing was fitted to them."}, "values": {"host_band_gap_eV": 1.86, "stable_charges": null, "transition_levels": [{"charges": "+2/0", "above_valence_band_eV": null, "below_conduction_band_eV": null}]}}, "DD-RSH-CAM": {"method": {"name": "DD-RSH-CAM supercell at one k-point, with the atoms relaxed from where r²SCAN+rVV10 left them after a search in PBEsol, and from the structures that were supplied afterwards, and corrected for its size, with r²SCAN+rVV10's changes of energy in a larger supercell of 108 atoms at four k-points", "program": "Our DFT code, after the semilocal runs in VASP 6.6.1, with our own scripts for the search, the relaxations and the size correction", "known_error": "As it's run here, against 9 measured levels of interstitials (all in Si or Ge), this method was 0.23 eV off on average, or 20% of the gap (54% at worst), and mostly too high, where guessing mid-gap is 26% off. Any that it didn't find in the gap (2) count as at its edge. That missed our pass mark, since it lacked over a fifth of the levels. It gave no value for 1 more. The tests of the method as it's run here weren't blind: the calculation, and our rules for which values count, were refined after results on those cases had been seen, though nothing was fitted to them."}, "values": {"host_band_gap_eV": 2.07, "stable_charges": null, "transition_levels": [{"charges": "+2/0", "above_valence_band_eV": null, "below_conduction_band_eV": null}]}}}, "agreement": "This defect has settled charges or levels only in r²SCAN+rVV10, so no other functional confirms them.", "formation_energy_from_the_elements_in_mid_gap": {"about": "The guest comes from its element at 0 K, and any atom that it replaces returns to its own, so no compound limits their chemical potentials. The Fermi level is in the middle of HSE06's gap, and each method has its own lowest charge there. The elements have r²SCAN's structures and magnetic orders in each method, but for weak moments and moves worth under 0.05 eV, and any change that r²SCAN found in a larger supercell is added in each. Unless it's noted otherwise, the r²SCAN and rev-vdW-DF2 values are VASP's, shifted by our DFT code's difference from it on single points in r²SCAN. The HSE06 value comes from the same code and supercells as its levels, with no dispersion forces. The rev-vdW-DF2 value comes from single points in VASP on r²SCAN's structures and spins, at each charge within 0.5 eV of the lowest in r²SCAN. HSE06's and rev-vdW-DF2's formation energies haven't been checked against measurements.", "r²SCAN+rVV10": {"program": "VASP, shifted towards our DFT code", "charge": 0, "energy_eV": 2.91}, "HSE06": {"no_value": "It isn't settled in this method."}, "rev-vdW-DF2": {"program": "VASP, shifted towards our DFT code", "charge": 0, "energy_eV": 2.76}, "agreement": {"on_the_sign": "they agree", "spread_eV": 0.15, "spread_as_percent_of_the_mean_size": 5}}, "explaining_quantities": {"about": "These are for the first supercell, and the charges that came out stable, except those whose energy is only an estimate. Each functional relaxes from the last one's structure, and stops once it's predicted to gain under 8 meV more (16 in r²SCAN, after its first step), so distances may be a few hundredths of an Å off its own minimum, or still the last one's. One k-point can split bonds that should be equal, by as much as 6% for a soft centre in a narrow gap, and so a splitting of that size doesn't show a real distortion. A guest's move off its site may be false too. Orbitals are Kohn–Sham ones at the supercell's one k-point, which misses the band edges, and count from that functional's own valence-band top with no correction for the cell's charge, so they aren't transition levels. The nearest atoms needn't all be bonded.", "host_band_edges_on_r²SCAN+rVV10's_structure_with_the_mean_potentials_aligned": {"r²SCAN+rVV10": {"valence_band_top_eV": 0.0, "conduction_band_bottom_eV": 1.35}, "HSE06": {"valence_band_top_eV": -0.3, "conduction_band_bottom_eV": 1.55}}, "host_static_permittivity_in_r²SCAN_principal_values": [5.4, 35.5, 35.5], "r²SCAN+rVV10": {"moments_and_shares": "within VASP's atomic spheres", "by_charge": {"+2": {"nearest_atoms_Å": {"Hf": [3.09, 3.11, 3.33], "S": [3.28, 3.29, 3.42, 3.43, 3.5, 3.54, 3.56, 3.66, 3.73]}, "largest_move_of_a_host_atom_Å": 3.08, "the_cell's_moment_μB": 0, "highest_filled_orbital": {"eV": -0.24, "percent_on_the_guest": 0}, "lowest_empty_orbital": {"eV": 1.16, "percent_on_the_guest": 0}}, "0": {"nearest_atoms_Å": {"S": [2.81, 2.82, 2.82, 2.83, 2.83, 2.83], "Hf": [3.04, 3.19]}, "largest_move_of_a_host_atom_Å": 0.28, "the_cell's_moment_μB": 0, "highest_filled_orbital": {"eV": -0.14, "percent_on_the_guest": 1}, "lowest_empty_orbital": {"eV": 1.59, "percent_on_the_guest": 0}}}}, "HSE06": {"moments_and_shares": "Hirshfeld's and Voronoi's, in our DFT code", "by_charge": {"+2": {"is_settled": false, "nearest_atoms_Å": {"Hf": [3.11, 3.12, 3.34], "S": [3.28, 3.29, 3.42, 3.43, 3.49, 3.54, 3.56, 3.65, 3.72]}, "largest_move_of_a_host_atom_Å": 3.09, "the_cell's_moment_μB": 0, "highest_filled_orbital": {"eV": -0.25, "percent_on_the_guest": 0}, "lowest_empty_orbital": {"eV": 1.67, "percent_on_the_guest": 1}}, "0": {"is_settled": false, "nearest_atoms_Å": {"S": [2.81, 2.82, 2.82, 2.82, 2.83, 2.83], "Hf": [3.04, 3.19]}, "largest_move_of_a_host_atom_Å": 0.28, "the_cell's_moment_μB": 0, "highest_filled_orbital": {"eV": -0.15, "percent_on_the_guest": 1}, "lowest_empty_orbital": {"eV": 2.12, "percent_on_the_guest": 0}}}}, "DD-RSH-CAM": {"moments_and_shares": "Hirshfeld's and Voronoi's, in our DFT code", "by_charge": {"+2": {"is_settled": false, "nearest_atoms_Å": {"Hf": [3.1, 3.12, 3.34], "S": [3.28, 3.29, 3.41, 3.42, 3.49, 3.53, 3.55, 3.64, 3.71]}, "largest_move_of_a_host_atom_Å": 3.08, "the_cell's_moment_μB": 0, "highest_filled_orbital": {"eV": -0.26, "percent_on_the_guest": 0}, "lowest_empty_orbital": {"eV": 1.89, "percent_on_the_guest": 1}}, "0": {"is_settled": false, "nearest_atoms_Å": {"S": [2.81, 2.82, 2.82, 2.82, 2.82, 2.83], "Hf": [3.04, 3.19]}, "largest_move_of_a_host_atom_Å": 0.28, "the_cell's_moment_μB": 0, "highest_filled_orbital": {"eV": -0.15, "percent_on_the_guest": 1}, "lowest_empty_orbital": {"eV": 2.33, "percent_on_the_guest": 0}}}}}, "structure": {"host": {"relaxed_in": "r²SCAN+rVV10", "relaxed_by": "our DFT code", "cell": {"a": 3.63, "c": 5.88}, "sites": [["Hf", "1a", 0, 0, 0], ["S", "2d", "1/3", "2/3", 0.2446]], "starting_structure": "a calculated one from the Materials Project"}, "defect_in_r²SCAN+rVV10": {"supercell_vectors_Å": [[10.891, 0.0, 0.0], [5.446, 9.432, 0.0], [0.0, 0.0, 11.76]], "the_16_nearest_atoms_from_the_guest_by_charge_Å": {"+2": [["Hf", 2.0, 1.14, -2.06], ["Hf", -2.06, 1.06, -2.07], ["S", -0.87, -3.15, -0.16], ["S", -0.05, 1.92, 2.68], ["Hf", 0.11, -2.39, -2.31], ["S", 1.77, -1.26, 2.64], ["S", 1.69, 2.95, -0.42], ["S", -1.87, -1.26, 2.67], ["S", -1.86, 2.97, -0.49], ["S", 3.52, -0.09, -0.51], ["S", -3.62, -0.09, -0.5], ["S", 1.84, -3.19, -0.57], ["S", -0.05, 1.91, -3.29], ["S", -1.81, -1.17, -3.26], ["S", 1.78, -1.02, -3.41], ["S", -2.93, -3.36, -0.02]], "0": [["S", -1.92, 1.11, 1.73], ["S", 0.01, -2.23, 1.73], ["S", 1.94, 1.11, 1.72], ["S", 0.0, 2.18, -1.8], ["S", 1.89, -1.09, -1.8], ["S", -1.89, -1.09, -1.8], ["Hf", 0.0, 0.0, 3.04], ["Hf", 0.0, 0.0, -3.19], ["S", -3.6, -2.08, 1.62], ["S", 0.01, 4.17, 1.62], ["S", 3.62, -2.09, 1.63], ["S", 3.61, 2.08, -1.67], ["S", -3.61, 2.08, -1.67], ["S", 0.0, -4.17, -1.67], ["Hf", -1.83, 3.17, 3.1], ["Hf", -1.82, -3.17, 3.1]]}}}, "notes": {"on all the methods": ["Where this defect is positive, the Ar atom itself probably stays neutral, and the carriers lie mostly on the host's atoms, so those levels aren't Ar's own. It wasn't tested whether the same distortion would hold them without the Ar, and no barrier to it was calculated.", "Charges from +2 to −2 were calculated, in a supercell of 54 atoms whose images lie 10.9 Å apart. There, at one mean-value k-point, away from Γ, VASP relaxed 65 defect structures with PBEsol, and then, with r²SCAN+rVV10, the best at each charge that the defect held. A relaxation stops, often at its first step in the second functional, once it is predicted to gain under 4 meV more in the first or 8 meV in the second (16 after its first step), and that gain is counted. One that runs out of steps may have up to 50 meV left. The size correction (after Kumagai and Oba) uses a static permittivity of 5 to 36 by axis. Of the structures in PBEsol, 48 began from random places, at charges of +2 and 0, and eight of these came to no usable end. An earlier best structure at each such charge was also relaxed further in PBEsol, towards a tolerance of 0.2 meV. Where PBEsol left other forms near the best there, the lowest few were relaxed in r²SCAN+rVV10 too. Last, one in PBEsol began from the best structure of a nearby charge. That stage, with its finds carried to nearby charges, lowered the first supercell's own state by 0.46 eV at +2. Since the first supercell's size can decide between close structures, one more of them, at a charge of 0, was relaxed in r²SCAN+rVV10 in a larger one too. No clearly lower state came of that. After all that, one more structure was supplied, since other runs of ours suggested a lower state or a further stable charge. At +2 there was one that we had reached by relaxations, at this charge or others, from a starting structure with the guest in a host atom's place and that atom beside it. That one was relaxed in r²SCAN+rVV10 in the first supercell and, if it was sound there, in the larger one, which decides. That lowered r²SCAN+rVV10's own state by 0.20 eV at +2. Each form that we had reached so was also tried in PBEsol at any nearby charge where it seemed promising, and only the best were supplied.", "But for what was supplied, only its likeliest places and some random ones were calculated, so a lower one may have been missed.", "A guest that takes a host atom's site, and leaves that atom between the others, can count as this defect too, but the search often misses such forms. The values aren't compared with those of the two as separate defects, which may cost less.", "At a charge of +2 it has in effect taken one S's site in the first supercell, so the atom without a site is the host's.", "Only the nearest neighbours are listed, so longer bonds may be left out.", "Every value leaves out spin–orbit coupling, which in r²SCAN+rVV10 hardly changes the host's gap.", "The host was relaxed with its symmetry kept. On a coarser k-mesh that both codes took, VASP's gap with the supercell's PAW files differs from our DFT code's in HSE06 by −0.019 eV (−1.0%), and in DD-RSH-CAM by −0.070 eV (−3.4%). The conduction-band bottom is set by our DFT code's gap, so depths below it from VASP's cells would change by as much against VASP's own.", "DD-RSH-CAM's share of exact exchange comes from the electronic permittivity in r²SCAN, and wasn't made self-consistent. Fitted to the screening in the random-phase approximation on r²SCAN's bands, its inverse range is 1.31 Å⁻¹.", "The search can still miss a lower structure. In 91 settled defects of a random sample, twelve further random starting structures at each charge that they held lowered the least energy at some Fermi level by over 0.1 eV in 11, in r²SCAN's first supercell. The median of those falls was 0.4 eV (17% of the gap), and the largest 1.9 eV. Counting unstable charges too, 27 of 424 states fell by over 0.1 eV. This record's search had one more round than was tested there, and how often that still misses a structure wasn't measured.", "At a charge of +2, the search's last stage replaced its earlier state, for a gain of under 0.5 eV. That earlier state could still be the lower in a larger supercell or a hybrid.", "To scale any error here, 0.1 eV is 5.4% of this crystal's gap in HSE06. The tests and other runs of ours that the methods' notes cite mostly used earlier builds of the programs."], "on r²SCAN+rVV10": ["Aligned by the mean electrostatic potential, HSE06's valence-band top lies 0.30 eV below r²SCAN+rVV10's, and its conduction-band bottom 0.20 eV above r²SCAN+rVV10's, whose gap is 1.35 eV with the supercell's settings. Unless it is said below, a deep level stays put while those edges move, so its depth changes by that edge's shift.", "With r²SCAN+rVV10, VASP also relaxed the states that are stable or nearly so in a larger supercell, of 108 atoms whose images lie 13.9 Å apart, and corrected them likewise. That changed their energies by +0.15 eV at +2 and −0.15 eV at 0. In that cell they and the perfect crystal were last relaxed with four k-points in place of one, which by itself changed their energies by up to 0.01 eV. The results include those changes, while the structures are the first cell's. Any other charge takes the change of the nearest one that was repeated. Counting from the valence-band top, the first cell alone gave (+2/0) unsettled at 0.55 eV. A still larger cell might move the formation energy by up to as much again, either way.", "The level (+2/0) is where those two charges cross, but the charge +1 may be stable between them, since its electron might trap itself in so polar a crystal, and no distortion that would trap it was calculated. The charge of 0 may not be stable at all, since the state at a charge of +1 may lie lower.", "At a charge of 0, it has 6 S at 2.82 Å and 2 Hf at 3.04 to 3.19 Å. At a charge of +2, it has 3 Hf at 3.09 to 3.33 Å and 9 S at 3.28 to 3.73 Å, and one S atom has moved 3.1 Å away from it, and two S have formed a bond of 2.07 Å.", "These further numbers aren't settled. With a calculated band mass of 0.63 free-electron masses, a hydrogen-like model would bind the electron at a charge of +1 by roughly 0.096 eV.", "The supercell's shape and volume were held, and the strain around this Ar reaches its images, so the formation energies may be too high or too low.", "The chemical potentials rest on energies at 0 K in r²SCAN+rVV10, by our DFT code, of the elements, the host and any competing phases, each relaxed within its symmetry and searched for lower magnetic states in small cells. Those phases were picked from lists of known and predicted crystals by earlier calculations and learned potentials' estimates, so one may have been missed. Unmeasured cells that seem to be only the host with a little of the guest weren't counted."], "on HSE06": ["Our DFT code then relaxed the perfect cell and three of the defect's structures in HSE06, on the same lattice but without dispersion forces. The perfect cell's atoms moved by up to 0.01 Å, which gained 0.01 eV, and the defect's structures were given the same moves beforehand. The valence-band top and the gap of 1.86 eV are HSE06's by our DFT code for the crystal's own cell, whose atoms were relaxed likewise, but on a k-mesh and with its symmetry kept. That widened the gap by 0.01 eV.", "At each structure's end our DFT code searched for a lower electronic state, with the net spin free. The atoms were held in that search, so it can miss a state that is lower only once they have moved. For the states that count it found none more than 0.03 eV lower.", "Last, this hybrid relaxed the defect straight from each supplied structure. At +2 that gave the state that counts, whose gain on relaxing is from there.", "With r²SCAN+rVV10, VASP also relaxed the states that are stable or nearly so in a larger supercell, of 108 atoms whose images lie 13.9 Å apart, and corrected them likewise. That changed their energies by +0.15 eV at +2 and −0.15 eV at 0. In that cell they and the perfect crystal were last relaxed with four k-points in place of one, which by itself changed their energies by up to 0.01 eV. HSE06 wasn't run in that cell, and its energies at those charges are given the same changes. Any other charge takes the change of the nearest one that was repeated.", "As the Fermi level rises through the gap, the defect's charge seems to go from +2 to 0. (+2/0) isn't settled: at a charge of +1, its electron might trap itself in so polar a crystal, and no distortion that would trap it was calculated. Whatever that state's energy, the charges +2 and 0 cross 0.43 eV above the valence-band top and 1.43 eV below the conduction-band bottom. The charge of 0 may not be stable at all, since the state at a charge of +1 may lie lower. No negative state was found to be stable in the gap.", "Counting from the valence-band top, the study from r²SCAN+rVV10's energies, in HSE06's gap of 1.85 eV on r²SCAN's structure, has (+2/0) unsettled at 0.40 eV.", "At a charge of 0, it has 6 S at 2.82 Å and 2 Hf at 3.04 to 3.19 Å. At a charge of +2, it has 3 Hf at 3.11 to 3.34 Å and 9 S at 3.28 to 3.72 Å, and one S atom has moved 3.1 Å away from it, and two S have formed a bond of 2.07 Å.", "The defect's own relaxation in HSE06 gained 0.02 eV at +2 and 0.02 eV at 0."], "on DD-RSH-CAM": ["Our DFT code then relaxed the perfect cell and three of the defect's structures in DD-RSH-CAM, on the same lattice but without dispersion forces. The perfect cell's atoms moved by up to 0.01 Å, which gained 0.02 eV, and the defect's structures were given the same moves beforehand. The valence-band top and the gap of 2.07 eV are DD-RSH-CAM's by our DFT code for the crystal's own cell, whose atoms were relaxed likewise, but on a k-mesh and with its symmetry kept. That hardly changed the gap. DD-RSH-CAM's share of exact exchange falls from 100% at short range to 13% at long range, which is the inverse of the crystal's electronic permittivity, and is half way between at 0.4 Å. Where a band edge is made of d levels whose shell isn't full, DD-RSH-CAM's gap can be far too wide: by 1 to 3 eV in the monoxides from MnO to NiO (Liu et al., 2020, J. Phys.: Condens. Matter 32, 015502). In our tests it is 0.7 eV too wide in TiO₂, whose shell is empty, and in LiCoO₂, whose cobalt has no moment, it is 6.5 eV where HSE06 gives 4.2.", "At each structure's end our DFT code searched for a lower electronic state, with the net spin free. The atoms were held in that search, so it can miss a state that is lower only once they have moved. For the states that count it found none more than 0.03 eV lower.", "Last, this hybrid relaxed the defect straight from each supplied structure. At +2 that gave the state that counts, whose gain on relaxing is from there.", "With r²SCAN+rVV10, VASP also relaxed the states that are stable or nearly so in a larger supercell, of 108 atoms whose images lie 13.9 Å apart, and corrected them likewise. That changed their energies by +0.15 eV at +2 and −0.15 eV at 0. In that cell they and the perfect crystal were last relaxed with four k-points in place of one, which by itself changed their energies by up to 0.01 eV. DD-RSH-CAM wasn't run in that cell, and its energies at those charges are given the same changes. Any other charge takes the change of the nearest one that was repeated.", "As the Fermi level rises through the gap, the defect's charge seems to go from +2 to 0. (+2/0) isn't settled: at a charge of +1, its electron might trap itself in so polar a crystal, and no distortion that would trap it was calculated. Whatever that state's energy, the charges +2 and 0 cross 0.57 eV above the valence-band top and 1.50 eV below the conduction-band bottom. The charge of 0 may not be stable at all, since the state at a charge of +1 may lie lower. No negative state was found to be stable in the gap.", "Counting from the valence-band top, the study from r²SCAN+rVV10's energies, in HSE06's gap of 1.9 eV, has (+2/0) unsettled at 0.40 eV.", "At a charge of 0, it has 6 S at 2.82 Å and 2 Hf at 3.04 to 3.19 Å. At a charge of +2, it has 3 Hf at 3.10 to 3.34 Å and 9 S at 3.28 to 3.71 Å, and one S atom has moved 3.1 Å away from it, and two S have formed a bond of 2.06 Å.", "The defect's own relaxation in DD-RSH-CAM gained 0.02 eV at +2 and 0.01 eV at 0."]}, "run_times": ["HSE06 single point, with a search for lower states, in our DFT code (54 atoms): 465 s on 8 vCPUs (Intel Xeon).", "HSE06 relaxation, with a search for lower states, in our DFT code, 3 runs (54 to 55 atoms): 226 to 649 s each on 8 vCPUs (AMD EPYC, Intel Xeon).", "HSE06 band edges of the host in our DFT code, 2 runs (3 atoms): 10 to 19 s each on 16 vCPUs (AMD EPYC, Intel Xeon).", "HSE06 relaxation of the host's own cell in our DFT code (3 atoms): 13 s on 8 vCPUs (Intel Xeon).", "DD-RSH-CAM single point, with a search for lower states, in our DFT code (54 atoms): 1,431 s on 8 vCPUs (Intel Xeon).", "DD-RSH-CAM relaxation, with a search for lower states, in our DFT code, 3 runs (54 to 55 atoms): 454 to 593 s each on 8 vCPUs (AMD EPYC, Intel Xeon).", "DD-RSH-CAM band edges of the host in our DFT code, 2 runs (3 atoms): 7 to 24 s each on 16 vCPUs (AMD EPYC, Intel Xeon).", "DD-RSH-CAM relaxation of the host's own cell in our DFT code (3 atoms): 11 s on 8 vCPUs (AMD EPYC).", "HSE06 relaxation, with a search for lower states, in our DFT code (55 atoms): 20 s on one H100.", "DD-RSH-CAM relaxation, with a search for lower states, in our DFT code (55 atoms): 29 s on one H100.", "HSE06 single point of a reference in our DFT code (1 atoms): 5 s on 8 vCPUs (AMD EPYC).", "r²SCAN+rVV10 single point, with a search for lower states, in our DFT code, 3 runs (54 to 55 atoms): 68 to 132 s each on 8 vCPUs (AMD EPYC 9755, Intel Xeon).", "r²SCAN+rVV10 single point of a reference in our DFT code (1 atoms): 7 s on 8 vCPUs (Intel Xeon)."]}